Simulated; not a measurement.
{"formula": "Y6Al2SiS14", "space_group": "P3", "property": "orbital make-up of the electronic states", "method": {"name": "r²SCAN, with Löwdin's projections of the states", "program": "our DFT code", "known_error": "In our tests on 61 crystals, our DFT code and VASP agreed within 0.05 eV on a centre and 1 point on a share nine times in ten, but another choice of orbitals often changes a share by 10 to 60% of itself, and typically moves a centre by 0.1 eV, or by 0.3 for an early metal's d and 0.7 for a metal's p."}, "notes": ["Our DFT code projects the states on free atoms' orbitals, made orthogonal by Löwdin's method, and our own script averages over energy, so counts and shares are approximate.", "A shell's centre is the mean energy of the middle 80% of its filled states, over all its element's atoms, and its marks are the means around their 10% and 90% points. Its count includes its share of the bonds, so a formally empty shell has one too.", "Energies are from the valence-band top, and states are counted down to −17 eV. A shell may have gaps between its marks, so its centre is a mean and needn't be a level. Weight in a distant band can pull a mark far out, and the centre too.", "The shares of the highest filled and the lowest empty state are means over any states that are degenerate with them. Those within 0.3 eV can differ, since a flatter band nearby can outweigh that state.", "The rest of the states lies in shells that aren't named, such as most elements' outer s, or in no orbital, as between the atoms. Most metals' empty p shells aren't projected on, so their neighbours' counts and shares take in part of that weight.", "The d shell of Y is wide enough to take in part of the neighbours' states, so its weight in the filled states can be too high.", "The remaining notes are on the crystal's structure and ground state.", "The gap in r²SCAN is typically 20 to 30% too narrow, by our tests."], "values": {"filled_shells": {"Y 4d": {"electrons_per_atom": 1.7, "centre_eV": null, "lower_mark_eV": null, "upper_mark_eV": -0.9}, "Al 3p": {"electrons_per_atom": 1.7, "centre_eV": null, "lower_mark_eV": null, "upper_mark_eV": -1.8}, "Si 3p": {"electrons_per_atom": 2.2, "centre_eV": null, "lower_mark_eV": null, "upper_mark_eV": -2.9}, "S 3p": {"electrons_per_atom": 4.7, "centre_eV": -2.17, "lower_mark_eV": -4.4, "upper_mark_eV": -0.6}}, "shares_within_0.3_eV_of_the_valence_band_top_percent": {"S 3p": 91, "Y 4d": 6, "the rest": 3}, "shares_within_0.3_eV_of_the_conduction_band_bottom_percent": {"Y 4d": 75, "S 3p": 8, "Al 3p": 1, "Si 3p": 1, "the rest": 15}, "shares_of_the_highest_filled_state_percent": {"S 3p": 93, "Y 4d": 4, "Al 3p": 1, "the rest": 2}, "shares_of_the_lowest_empty_state_percent": {"Y 4d": 72, "S 3p": 10, "Al 3p": 1, "Si 3p": 1, "the rest": 16}}, "structure": {"cell": {"a": 9.699, "c": 5.924}, "sites": [["Y", "3d", 0.1132, 0.2986, 0], ["Y", "3d", 0.4729, 0.4383, 0.513], ["Al", "1a", 0, 0, 0.5845], ["Al", "1b", "1/3", "2/3", 0.6898], ["Si", "1c", "2/3", "1/3", 0.0895], ["S", "1a", 0, 0, 0.2114], ["S", "1c", "2/3", "1/3", 0.7319], ["S", "3d", 0.0981, 0.5684, 0.9243], ["S", "3d", 0.1862, 0.4243, 0.4586], ["S", "3d", 0.2417, 0.146, 0.7403], ["S", "3d", 0.4373, 0.1893, 0.2344]], "relaxed_in": "r²SCAN", "starting_structure": "a calculated one from the Materials Project"}, "ground_state": {"method": "r²SCAN", "program": "our DFT code", "energy_above_hull_meV_per_atom": 5, "magnetic_order": "none"}, "notes_on_the_results": {"notes": ["Part of Y 4d lies far down, among the s bands, which pull its lower mark down to −11.7 eV, and can pull its centre too, which comes out at −3.42 eV, so neither is given as a value.", "Part of Al 3p lies far down, among the s bands, which pull its lower mark down to −12.0 eV, and can pull its centre too, which comes out at −6.67 eV, so neither is given as a value.", "Part of Si 3p lies far down, among the s bands, which pull its lower mark down to −12.7 eV, and can pull its centre too, which comes out at −7.09 eV, so neither is given as a value."]}, "run_times": {"this_property": ["Our DFT code, r²SCAN single point with density of states (23 atoms, 45 k-points, 490-point k-mesh for the density of states): 71 s on 16 vCPUs (AMD EPYC)."]}}